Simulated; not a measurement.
{"formula": "C2H6NO4RbS2", "space_group": "P2_1/c", "property": "Bader charges", "method": {"name": "r²SCAN+rVV10, with Bader's analysis of the density", "program": "our DFT code", "known_error": "In our tests on over 100 crystals, our DFT code's and VASP's mean charges of an element differed by 0.01 e in the median, and by about 0.3 e at most, in perchlorates, where our DFT code's match a calculation with all the electrons."}, "notes": ["A Bader charge is not an oxidation state: in a salt it's usually smaller, and in an alloy it also counts how the atoms share the space.", "Our own script averages the atoms' charges, and gives any maximum of the density on a bond between two like atoms of a non-metal or metalloid to those atoms.", "The remaining notes are on the crystal's structure and ground state.", "The gap in r²SCAN+rVV10 is typically 20 to 30% too narrow, by our tests."], "values": {"mean_charges_e": {"Rb": 0.91, "C": -0.22, "O": -1.41, "N": -1.79, "H": 0.1, "S": 3.17}, "mean_basin_volumes_Å3": {"Rb": 26.5, "C": 11.1, "O": 18.2, "N": 16.2, "H": 5.9, "S": 5.5}}, "structure": {"cell": {"a": 7.691, "b": 8.441, "c": 12.204, "beta": 107.55}, "sites": [["Rb", "4e", 0.0694, 0.0283, 0.2935], ["C", "4e", 0.3036, 0.5812, 0.5218], ["C", "4e", 0.4104, 0.1534, 0.6081], ["O", "4e", 0.0083, 0.7262, 0.4055], ["O", "4e", 0.0641, 0.6921, 0.6132], ["O", "4e", 0.3205, 0.5441, 0.247], ["O", "4e", 0.4414, 0.1251, 0.3362], ["N", "4e", 0.2341, 0.6028, 0.0319], ["H", "4e", 0.2324, 0.0321, 0.0125], ["H", "4e", 0.2835, 0.2153, 0.6017], ["H", "4e", 0.3546, 0.6011, 0.4488], ["H", "4e", 0.4137, 0.5867, 0.6026], ["H", "4e", 0.4412, 0.1538, 0.5266], ["H", "4e", 0.5214, 0.2048, 0.6767], ["S", "4e", 0.1398, 0.7286, 0.5199], ["S", "4e", 0.3849, 0.5439, 0.1463]], "relaxed_in": "r²SCAN+rVV10", "starting_structure": "a measured one from the Crystallography Open Database"}, "ground_state": {"method": "r²SCAN+rVV10", "program": "our DFT code", "energy_above_hull_meV_per_atom": 210, "magnetic_order": "none"}, "notes_on_the_results": {"notes": ["The basins leave out 2% of the cell, where the density is under 0.001 electrons per bohr³."]}, "run_times": {"this_property": ["Our DFT code, r²SCAN+rVV10 single point with Bader charges (64 atoms, 60 k-points): 44 s on 16 vCPUs (AMD EPYC)."]}}